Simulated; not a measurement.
{"formula": "Cm(CO3)2", "space_group": "Cc", "property": "magnetic ordering temperature, exchange couplings and magnons", "method": {"name": "r²SCAN fit to collinear orders' energies, with a classical Monte Carlo", "program": "The DFT code and UppASD 6.0.2", "known_error": "Our tests had too few crystals with such spins to give its error."}, "notes": ["The couplings are from the energies of collinear orders, with the relaxed crystal held. 21 runs were made, in cells of up to 72 atoms. The k-meshes have 24 to 48 points.", "The Curie–Weiss temperature is much rougher than an ordering temperature, and can have the wrong sign where couplings compete.", "With the same couplings, quantum spins S would have mean-field and Curie–Weiss temperatures (S + 1)/S times as large as these classical ones.", "The remaining notes are on the crystal's structure and ground state.", "Nearly all the compounds of Cm from which the hull is built are copies of like elements' compounds, so a missing competing phase is likelier than usual.", "A partly filled 5f shell has several states in r²SCAN, and a calculation can end in one that is up to 0.1 eV per atom above the lowest, with another gap and another ranking of the magnetic orders. An order of the 5f electrons can distort a crystal far more here than it really does: in our tests it strained a cubic one by 3.5%.", "The ground state's moments on curium are the spins alone, without the orbital moments that spin–orbit coupling brings. The real moments on curium, and their order, may be quite different, or they may vanish.", "r²SCAN puts the filled 5f levels of curium too high and the empty ones too low, so the real gap may be much wider than r²SCAN's, as it was by 1.5 to 2 eV in our tests of three dioxides.", "r²SCAN can choose the wrong magnetic order, or give one to a crystal that really has none."], "values": {"curie_temperature_K": null}, "structure": {"cell": {"a": 6.679, "b": 11.489, "c": 6.284, "beta": 118.8}, "sites": [["Cm", "4a", 0, 0.1396, 0], ["C", "4a", 0.0851, 0.4238, 0.9101], ["C", "4a", 0.1301, 0.1485, 0.5253], ["O", "4a", 0.0317, 0.0588, 0.3886], ["O", "4a", 0.1602, 0.1586, 0.7364], ["O", "4a", 0.1676, 0.4745, 0.4397], ["O", "4a", 0.1844, 0.3428, 0.0629], ["O", "4a", 0.1925, 0.2275, 0.4232], ["O", "4a", 0.3965, 0.0944, 0.2202]], "relaxed_in": "r²SCAN", "starting_structure": "a guess, made by putting other elements into another crystal's structure, with its cell estimated from like compounds, by learned potentials and a fit to DFT's volumes"}, "ground_state": {"method": "r²SCAN", "program": "dft", "energy_above_hull_meV_per_atom": 2, "magnetic_order": "ferromagnetic"}, "notes_on_the_results": {"notes": ["Because of the f moments of Cm, none of the figures below is given as a value.", "They are fitted to E = −Σ J e·e over pairs of unit vectors, so a positive J favours parallel spins. There are 11 couplings, out to 8.0 Å, which take in those of longer bonds. Of the couplings, 1 is too small to tell from none, and taken as none. The fit misses the energies by 0.56 meV per spin, where those energies span 85 meV per spin. The spins are Cm 6.0 μB, by the orders' net moments. Spin–orbit coupling is left out, and the functional describes the f moments of Cm badly, so what follows may be far from the truth.", "The chief couplings in meV, each with the first atom's number of such neighbours: Cm–Cm +12.2 (2 at 4.16 Å), +7.4 (2 at 4.49 Å), +1.1 (2 at 6.13 Å), +4.2 (2 at 6.28 Å), +5.3 (2 at 6.61 Å), +6.1 (2 at 6.64 Å), +21.6 (2 at 6.68 Å), +0.8 (2 at 6.68 Å), −5.8 (2 at 7.96 Å), −0.7 (2 at 7.96 Å).", "All of one atom's couplings add up to: Cm +104 meV.", "In the model this order is stable against every small turn, so no spiral, canting or other order lies lower.", "In a classical Monte Carlo (UppASD) it orders at 295 K, against 404 K in mean field. The Curie–Weiss temperature is +404 K for these classical spins.", "Magnons, by UppASD's linear spin-wave theory without anisotropy: their band is 56 meV wide, and the stiffness D of ħω = Dq² is 136 meV Å², the geometric mean of three principal values that run from 74 to 350. That is an exchange stiffness A of 3.1 pJ/m.", "The remaining notes are on the crystal's structure and ground state.", "The crystal's relaxation began in space group I-42d with 18 atoms in the primitive cell, and didn't keep that symmetry."]}, "run_times": {"this_property": ["r²SCAN single point, 21 runs (spin-polarised): from 53 s (36 atoms, 48 k-points) to 7.8 min (72 atoms, 24 k-points) on 16 vCPUs, summing to 74 min.", "UppASD, classical Heisenberg Monte Carlo temperature scan with the model's ground state and spin waves (4 spins and 40 couplings per cell, supercells of some thousands of spins): 21 s on 16 vCPUs (AMD EPYC).", "Together these used 20 vCPU-hours."]}}